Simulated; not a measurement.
{"formula": "Sb2(SO4)3", "space_group": "P2_1/c", "property": "point defect", "of": {"defect": "interstitial H"}, "method": {"name": "r²SCAN supercell at one k-point, searched from several starting structures in PBEsol, corrected for its size, and set against HSE06's band edges", "program": "VASP 6.6.1, with our DFT code for the band edges and the permittivity, and pydefect 0.10.1 for the correction", "known_error": "Hydrogen's levels were 0.07 eV from measured ones on average in eight semiconductors, though in wide gaps it came out deep where a shallow state is also seen; formation energies were 0.5 eV off for Schottky and Frenkel pairs, nearly all in halides, and a like calculation of neutral oxygen vacancies was 0.8 eV off."}, "notes": ["Charges from +1 to −3 were calculated, in a supercell of 136 atoms whose images lie 9.6 Å apart. There, at one mean-value k-point, away from Γ, VASP relaxed 17 defect structures with PBEsol, and then, with r²SCAN, the best at each charge that the defect held. A relaxation stops, often at its first step in the second functional, once it is predicted to gain under 4 meV more in the first or 8 meV in the second, and that gain is counted. One that runs out of steps may have up to 50 meV left. The size correction (after Kumagai and Oba) uses a static permittivity of 17 to 26 by axis.", "A charge more negative than −1 would be unusual for this defect, and isn't counted. Its last electrons may be trapped on the host's atoms beside it. Whether a charge more negative than −1 is stable isn't known, since that turns on an energy that this method can't give.", "Only its likeliest places were calculated, so a lower one may have been missed. Only the nearest neighbours are listed, so longer bonds may be left out. HSE06 often makes so wide a gap too narrow, by a few tenths of an eV or, in the widest, by over 2 eV, so levels may lie further from one edge or both than is given, and one just inside the true gap may be missed. The edges' error also passes into the formation energies of charged states, and of those with a shallow or localised carrier.", "The remaining notes are on the crystal's structure and ground state.", "The gap in r²SCAN is typically 20 to 30% too narrow, by our tests.", "With spin–orbit coupling a gap in r²SCAN is usually too narrow, so it needn't be nearer the real one than the gap without."], "caution": "Some of these results are doubtful; see the notes after them.", "values": {"host_band_gap_eV": 5.58, "stable_charges": [1, -1], "further_charges_may_be_stable": true, "transition_levels": [{"charges": "+1/-1", "above_valence_band_eV": 3.5, "below_conduction_band_eV": 2.08}], "formation_energy_with_fermi_level_at_valence_band_top_eV": {"+1": -2.02, "-1": 4.99}, "formation_energy_with_fermi_level_in_mid_gap_eV": 0.77, "growth_for_these_energies": {"favours_the_defect": "most", "chemical_potentials_from_elements_at_0_K_eV": {"H": -0.78}, "in_equilibrium_with": ["elemental S", "solid Sb₂O(SO₄)₂ from the Materials Project", "solid (H₃O)HSO₄ from the Materials Project"]}}, "structure": {"cell": {"a": 13.169, "b": 4.822, "c": 17.804, "beta": 126.43}, "sites": [["Sb", "4e", 0.1223, 0.1969, 0.4429], ["Sb", "4e", 0.3487, 0.0552, 0.7793], ["S", "4e", 0.1625, 0.6297, 0.6091], ["S", "4e", 0.1779, 0.6759, 0.3306], ["S", "4e", 0.4419, 0.0574, 0.6123], ["O", "4e", 0.0524, 0.5058, 0.5981], ["O", "4e", 0.0948, 0.5537, 0.2387], ["O", "4e", 0.1551, 0.5606, 0.3989], ["O", "4e", 0.1361, 0.5912, 0.0705], ["O", "4e", 0.1702, 0.5248, 0.8338], ["O", "4e", 0.2072, 0.057, 0.0666], ["O", "4e", 0.2712, 0.641, 0.7112], ["O", "4e", 0.3128, 0.5882, 0.3714], ["O", "4e", 0.3184, 0.0663, 0.5193], ["O", "4e", 0.4339, 0.5474, 0.1851], ["O", "4e", 0.4701, 0.1115, 0.3938], ["O", "4e", 0.4849, 0.1422, 0.1313]], "relaxed_in": "r²SCAN", "starting_structure": "a calculated one from the Open Quantum Materials Database"}, "ground_state": {"method": "r²SCAN", "program": "our DFT code", "energy_above_hull_meV_per_atom": 0, "magnetic_order": "none"}, "notes_on_the_results": {"notes": ["Aligned by the mean electrostatic potential, HSE06's valence-band top lies 0.58 eV below r²SCAN's, and its conduction-band bottom 0.33 eV above r²SCAN's, whose gap is 4.67 eV with the supercell's settings. These values leave out spin–orbit coupling, which narrows the ground state's gap by 0.11 eV. Unless it is said below, a deep level stays put while those edges move, so its depth changes by that edge's shift.", "The level (+1/−1) takes more than one electron at once (negative U), and there the charge 0 lies 0.21 eV higher with its electron self-trapped (and its self-interaction taken out).", "At a charge of +1, it has 1 O at 1.01 Å. At a charge of −1, it has 1 Sb at 1.71 Å, and one Sb atom has moved 1.1 Å towards it. At a charge of −3, it has 1 Sb at 1.70 Å, and one Sb atom has moved 1.7 Å towards it.", "From H₂ gas at 1000 K and 1 bar, whatever else that would form, H⁺ costs −2.08 eV with the Fermi level at the valence-band top.", "The following capture's numbers are only for information, and aren't settled, since one of its two states is never stable. At a charge of 0 the defect can capture a hole from the valence-band top, which frees 3.72 eV. The atoms then move, by 7.5 amu^½ Å in mass-weighted distance, and give 1.99 eV to phonons, so the emission peaks at 1.73 eV. Of that relaxation, 0.36 eV is the correction for the cell's size, mostly for the ions' polarisation beyond it. The motion and its forces are only those within the cell. By the forces that set off that motion, the phonons' mean energy is 53 meV, and so the Huang–Rhys factor is 38. That makes the band 0.76 eV wide at half its height in the cold, and 0.87 eV at 300 K. The two states' parabolas cross 0.38 eV up, which is the classical barrier to capture without light. Any error in HSE06's gap passes into these energies. This capture is at the level (+1/0), 3.72 eV above the valence-band top and 1.86 eV below the conduction-band bottom. That isn't among the levels above, since the state at a charge of 0 misses being stable by 0.21 eV where it comes nearest. In that state the electron traps itself. 69% of its orbital is on one Sb, with 10% on one O nearby. The Sb's 5 bonds to O, of 2.08 to 2.56 Å, change by between −0.02 and +0.66 Å. The Sb moves 0.27 Å relative to those neighbours.", "These numbers aren't settled, and are only for information. With the Fermi level at the valence-band top, the formation energy came out at 9.24 eV at a charge of −2 and 13.02 eV at −3. Counted from the valence-band top, the runs put the level (−1/−3) at 4.01 eV.", "With the Fermi level at the valence-band top, the formation energy is 1.70 eV at a charge of 0. By these runs that charge is never stable.", "H₂ and O₂ are taken as no richer than at 1000 K and 1 bar, and all else is at 0 K. Steam and hydrogen's other gaseous compounds are counted only as solids at 0 K, so in a crystal that hydrogen reduces easily the true formation energy is higher. With the Fermi level less than 2.02 eV above the valence-band top, or less than 0.59 eV below the conduction-band bottom, its energy is below zero, so it would form until it had pushed the Fermi level back.", "The remaining notes are on the crystal's structure and ground state.", "The ground state's band edges weren't searched for again with spin–orbit coupling, so its gap with that may be too wide."]}, "run_times": {"this_property": ["Our DFT code, r²SCAN single point (68 atoms, 12 k-points): 13 s on 16 vCPUs (AMD EPYC).", "Our DFT code, HSE06 single point with band energies (68 atoms, 8 k-points, bands at 1 k-point): 5.2 min on 32 vCPUs (AMD EPYC).", "Our DFT code, r²SCAN single point with band energies (68 atoms, 30 k-points, bands at 4 k-points): 21 s on 16 vCPUs (AMD EPYC).", "Our DFT code, r²SCAN DFPT Γ-point phonons, permittivity and Born charges with their ground state (68 atoms, 12 k-points, further k-points of its own for the field's response): 7.2 min on 16 vCPUs (AMD EPYC).", "pydefect, finite-size charge corrections, 27 runs: 2 to 4 s each on 4 vCPUs, summing to 73 s.", "Its runs, timed or not, include those on the perfect crystal, and any on an element, but not those behind its hull of competing phases."]}}